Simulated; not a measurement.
{"formula": "Sc4CuAl12", "space_group": "Im-3m", "property": "relaxed structure and formation energy", "method": {"name": "r²SCAN", "program": "dft", "known_error": "On alloys and other crystals with few anions or none in our tests, it missed measured formation enthalpies by 0.05 eV per atom and volumes by 1.5% on average. Its competing phases and elements may have used any of our builds. Put on one zero, their energies agreed within 0.13 meV per atom in nine of ten, but about one magnetic run in fifty ended in another state."}, "notes": ["A learned potential took the relaxation's first steps, and DFT finished it. No distortion of lower symmetry was looked for, except any that an order of spins or orbitals brings, so the crystal may be unstable against one.", "The hull is built from a list of measured and predicted phases of these elements, in the same method. Most of those were relaxed by a learned potential and then loosely by DFT, which in a few left the potential's cell as it was.", "In our tests the cohesive energies of 22 transition metals missed by 0.4 eV per atom on average, and a compound carries its elements' errors in proportion.", "The states at the Fermi level are averaged over about 0.1 eV.", "A label such as Al1 counts that element's sites, in the structure's order.", "The formation energy is relative to hcp Sc (ferromagnetic in r²SCAN, unlike the real metal; the moments lower that metal by about 40 meV per Sc atom), fcc Cu and fcc Al.", "Our list of phases has no other structure of this formula, so none was compared."], "structure": {"cell": {"a": 8.331}, "sites": [["Sc", "8c", 0.25, 0.25, 0.25], ["Cu", "2a", 0, 0, 0], ["Al", "12d", 0.25, 0, 0.5], ["Al", "12e", 0.2875, 0, 0]], "relaxed_in": "r²SCAN", "before_relaxation": {"source": "a calculated one from the Alexandria database", "space_group": "Im-3m", "cell": {"a": 8.384}, "sites": [["Sc", "8c", 0.25, 0.25, 0.25], ["Cu", "2a", 0, 0, 0], ["Al", "12d", 0.25, 0, 0.5], ["Al", "12e", 0.2883, 0, 0]]}}, "values": {"formation_energy_eV_per_atom": -0.414, "energy_above_hull_meV_per_atom": 57, "cohesive_energy_eV_per_atom": 4.13, "band_gap_eV": 0.0, "states_at_fermi_level_per_eV_per_atom": 0.35, "unenhanced_sommerfeld_coefficient_mJ_per_K2_per_mol_of_atoms": 0.82, "density_g_per_cm3": 3.26, "volume_Å3_per_atom": 17.01, "magnetic_order": "none", "dimensions_of_bonding": 3, "is_polar": false, "nearest_neighbours_Å": {"Cu–Al": 2.4, "Al–Al": 2.73, "Sc–Al": 2.95}, "neighbours": {"Sc": "12 Al (6 at 2.95 and 6 at 2.96 Å) [cuboctahedron]", "Cu": "6 Al at 2.40 Å [octahedron]", "Al1": "8 Al (4 at 2.73 and 4 at 2.95 Å) and 4 Sc at 2.95 Å [cuboctahedron]", "Al2": "1 Cu at 2.40 Å, 4 Al at 2.73 Å and 4 Sc at 2.96 Å"}, "shortest_distances_of_other_pairs_Å": {"Sc–Cu": 3.61}, "lowest_mixture_of_other_formulas": [{"formula": "ScAl3", "space_group": "Pm-3m", "share_of_atoms": 0.837, "formation_energy_eV_per_atom": -0.481, "structure_is_from": "the Materials Project"}, {"formula": "ScCu6Al6", "space_group": "Immm", "share_of_atoms": 0.085, "formation_energy_eV_per_atom": -0.371, "structure_is_by_analogy": true}, {"formula": "ScCuAl2", "space_group": "Cmcm", "share_of_atoms": 0.078, "formation_energy_eV_per_atom": -0.478, "structure_is_from": "Alexandria"}], "energy_above_that_mixture_meV_per_atom": 57}, "notes_on_the_results": {"notes": ["No moments survive from a start with parallel spins."]}, "run_times": {"relaxation_and_ground_state": ["The learned potential PET-MAD, first guess at the structure, which DFT may not use (17 atoms): 9 s on 4 vCPUs (Intel Xeon).", "r²SCAN single point, 4 runs (17 atoms): from 8 s (5×5×5 k-mesh, light settings) to 12 s (7×7×7 k-mesh) on 4 vCPUs (AMD EPYC), summing to 42 s.", "r²SCAN relaxation (17 atoms, 5×5×5 k-mesh, 5 steps): 8 s on 16 vCPUs (AMD EPYC).", "r²SCAN single point with band energies (17 atoms, 6×6×6 k-mesh, bands at 47 k-points): 7 s on 16 vCPUs (AMD EPYC).", "Together these used 7.4 vCPU-minutes."]}}